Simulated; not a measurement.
{"formula": "Mn2Fe3W(PO4)6", "space_group": "R3", "property": "band gap", "method": {"name": "HSE06, without phonons or spin–orbit coupling", "program": "dft", "known_error": "In our tests on 44 magnetic insulators of 3d metals, HSE06 missed the measured gap, mostly an edge of absorption, by 0.7 eV on average, and was usually too wide."}, "notes": ["Those differ slightly, which adds to the error of any difference between the runs, and can by itself fail a check.", "The least direct gap is taken within one spin.", "Spin–orbit coupling, which is left out, may change this gap.", "An atomic sphere holds only a third to three quarters of a 4d or 5d ion's spin.", "Coordinates of k are in the reciprocal axes of the conventional cell.", "The remaining notes are on the crystal's structure and ground state.", "The gap in r²SCAN+U may be too narrow, but a U on Mo or W can also open a gap in a crystal that is really a metal.", "The magnetic orders were compared without spin–orbit coupling, which is strong on W, and can change which is lowest.", "r²SCAN+U can choose the wrong magnetic order, or give one to a crystal that really has none."], "caution": "Some of these results are doubtful; see the notes after them.", "structure": {"cell": {"a": 8.617, "c": 20.95}, "sites": [["Mn", "3a", 0, 0, -0.0011], ["Mn", "3a", 0, 0, 0.4965], ["Fe", "3a", 0, 0, 0.1414], ["Fe", "3a", 0, 0, 0.3507], ["Fe", "3a", 0, 0, 0.6407], ["W", "3a", 0, 0, 0.8514], ["P", "9b", 0.0043, 0.711, 0.2452], ["P", "9b", 0.0373, 0.3694, 0.4107], ["O", "9b", 0.0056, 0.1958, 0.806], ["O", "9b", 0.0145, 0.8327, 0.9146], ["O", "9b", 0.0224, 0.1862, 0.4197], ["O", "9b", 0.1394, 0.6697, 0.8515], ["O", "9b", 0.14, 0.6739, 0.9726], ["O", "9b", 0.1424, 0.4692, 0.3526], ["O", "9b", 0.1675, 0.6854, 0.2405], ["O", "9b", 0.1672, 0.4815, 0.74]], "relaxed_in": "r²SCAN+U (U = 1.7 eV on Mn, 2.5 eV on Fe and 3 eV on W)", "starting_structure": "a calculated one from the Materials Project"}, "values": {"band_gap_eV": 2.0, "gap_type": "indirect, but nearly direct", "valence_top_at": "zone-boundary point k = (0.5, 0, 0.5)", "conduction_bottom_at": "Γ", "least_direct_gap_eV": 2.02, "least_direct_gap_at": "zone-boundary point k = (0, 0.5, 1)", "band_gap_with_spin_orbit_eV": null, "sizes_of_the_largest_moments_within_atomic_spheres_μB": {"Mn": 4.34, "Fe": 4.07, "W": 0.42}}, "ground_state": {"method": "r²SCAN+U", "program": "dft", "energy_above_hull_meV_per_atom": 15, "band_gap_eV": 1.91, "band_gap_with_spin_orbit_eV": 1.82, "magnetic_order": "ferrimagnetic"}, "notes_on_the_results": {"notes": ["Both edges belong to the minority spin.", "HSE06 can hold up moments and open a false gap in a compound of a 4d or 5d metal that is really a metal, as many ruthenates and molybdates are.", "HSE06 with spin–orbit coupling isn't set up here for magnets. The change that the coupling makes in r²SCAN+U would leave a gap of 1.91 eV, but what it does to this partly filled shell there needn't hold in HSE06."]}, "run_times": {"this_property": ["HSE06 single point with band energies (36 atoms, 16 k-points, bands at 3 k-points, spin-polarised): 1.8 min on 16 vCPUs (AMD EPYC).", "PBEsol+U single point, 2 runs (36 atoms, 9 k-points, spin-polarised): 13 to 19 s each on 4 vCPUs.", "PBEsol+U search for the lowest filling of the orbitals (36 atoms, 9 k-points, spin-polarised, light settings): 4.4 min on 4 vCPUs (Intel Xeon Platinum 8259CL).", "HSE06 single point with band energies (36 atoms, 16 k-points, bands at 3 k-points, spin-polarised): 6.1 min on 16 vCPUs (Intel Xeon).", "Together these used 2.4 vCPU-hours."]}}